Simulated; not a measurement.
{"formula": "CuScO2", "space_group": "P6_3/mmc", "property": "surface energy and band edges", "of": {"face": "(1 0 -1 1)", "termination": "half a plane of Sc, with O at 0.69 Å beneath it as cut"}, "method": {"name": "r²SCAN on a slab, with HSE06 for the band edges that are marked so", "program": "dft", "known_error": "In our tests on ten faces, ionisation energies were on average 0.4 eV off in HSE06 and 0.8 in r²SCAN, and up to 1.1 and 1.7 too low (MgO), and seven faces' affinities 0.3 and 0.4 eV off on average, and up to 0.9 and 1.2; the surface energy is untested."}, "notes": ["The band edges are the crystal's own, and leave out the face's states in the gap.", "The cut leaves half of one plane on each side, and a face that ends in a whole plane can have very different values.", "The cut breaks 13.3 Sc–O (2.12 Å) bonds per nm², for the two new faces together.", "The slab is bare and stoichiometric. A learned potential (PET-OMat) chose its cut and starting positions, from which r²SCAN relaxed it, with its middle held. A reconstruction may have been missed.", "The remaining notes are on the crystal's structure and ground state.", "r²SCAN binds monovalent Cu in oxides too weakly against divalent Cu and the metal, by about 0.1 eV for each Cu atom in our test against measurement. So it makes Cu₂O unstable against CuO and Cu, though the real one is stable.", "r²SCAN puts Cu's and Ag's filled d levels too high, so such a compound's gap is typically 0.8 to 1.5 eV too narrow, and can close."], "values": {"surface_energy_J_per_m2": 1.26, "ionisation_energy_eV": 3.42, "electron_affinity_eV": 0.85, "ionisation_energy_hse06_eV": 3.96, "electron_affinity_hse06_eV": 0.29, "gap_at_face_eV": 1.78, "empty_surface_states_below_conduction_bottom_eV": 0.79, "tensile_surface_stress_averaged_over_directions_N_per_m": 0.0, "outer_atoms_move_out_from_slab_middle_A": {"Sc": -0.3}}, "structure": {"cell": {"a": 3.216, "c": 11.351}, "sites": [["Cu", "2c", "1/3", "2/3", 0.25], ["Sc", "2a", 0, 0, 0], ["O", "4f", "1/3", "2/3", 0.0895]], "relaxed_in": "r²SCAN", "starting_structure": "a measured one from the Crystallography Open Database", "slab": {"atoms": 96, "thickness_A": 16.2, "surface_cell": {"a": 6.43, "b": 11.8, "gamma": 82.2}}}, "ground_state": {"method": "r²SCAN", "program": "dft", "energy_above_hull_meV_per_atom": 12, "magnetic_order": "none"}, "run_times": {"this_property": ["The learned potential PET-OMat, first guess at the structure, which DFT may not use (8 atoms): 9 s on 4 vCPUs (Intel Xeon).", "The learned potential PET-OMat, screening and relaxations of candidate slabs, 3 runs (at most 128 atoms): from 50 s (1 face) to 9.5 min (13 faces) on 16 vCPUs, summing to 12 min.", "r²SCAN relaxation in a fixed cell, 6 runs (cell with vacuum): from 52 s (48 atoms, 10 k-points, 4 steps) to 8.9 min (120 atoms, 4 k-points, 4 steps) on 16 vCPUs, summing to 27 min.", "r²SCAN single point, 5 runs: from 16 s (8 atoms, 138 k-points) to 1.7 min (32 atoms, 8 k-points, cell with vacuum) on 4 vCPUs (Intel Xeon), summing to 3.9 min.", "r²SCAN single point, 7 runs (cell with vacuum): from 41 s (48 atoms, 14 k-points) to 3.0 min (120 atoms, 6 k-points) on 16 vCPUs, summing to 10 min.", "r²SCAN single point with band energies, 3 runs (cell with vacuum): from 1.8 min (48 atoms, 14 k-points, bands at 23 k-points) to 8.3 min (120 atoms, 6 k-points, bands at 14 k-points) on 16 vCPUs, summing to 16 min.", "r²SCAN single point with band energies (8 atoms, 98 k-points, bands at 1 k-point): 4 s on 4 vCPUs (Intel Xeon).", "HSE06 single point with band energies (8 atoms, 98 k-points, bands at 4 k-points): 27 s on 16 vCPUs (AMD EPYC).", "HSE06 single point (32 atoms, 8 k-points, cell with vacuum): 4.0 min on 16 vCPUs (AMD EPYC).", "HSE06 single point, 2 runs (4 k-points, cell with vacuum): 23 min (64 atoms) and 2.3 h (80 atoms) on 32 vCPUs (AMD EPYC).", "Together these used 103 vCPU-hours.", "These runs were for 3 cuts of its faces together."]}}